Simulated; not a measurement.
{"formula": "C20H16Cl2O4", "space_group": "P-1", "property": "effective masses", "method": {"name": "r²SCAN+rVV10 without spin–orbit coupling or phonons, as the bare bands' conductivity masses, averaged over each edge's carriers at 300 K", "program": "The DFT code and BoltzTraP2 26.3.1"}, "notes": ["A carrier's mass is the harmonic mean over directions.", "The distance to the next band is the least at one k-point, among the states within 0.1 eV of the edge.", "A density-of-states mass gives the effective density of states at 300 K, and can lie under the conductivity mass where a band isn't parabolic.", "Values are capped at 50 mₑ. A heavier mass is only rough, and the interpolation's noise can make it far too light.", "Coordinates of k are in the reciprocal axes of the conventional cell.", "The remaining notes are on the crystal's structure and ground state.", "In a crystal of molecules, the gap in r²SCAN+rVV10 was typically 35 to 45% narrower than by G₀W₀ in our tests."], "caution": "Some of these results are doubtful; see the notes after them.", "structure": {"cell": {"a": 3.836, "b": 8.464, "c": 13.466, "alpha": 78.95, "beta": 86.91, "gamma": 76.59}, "sites": [["C", "2i", 0.0284, 0.0072, 0.4463], ["C", "2i", 0.1516, 0.1288, 0.385], ["C", "2i", 0.2528, 0.2692, 0.4156], ["C", "2i", 0.273, 0.1955, 0.9263], ["C", "2i", 0.3186, 0.1364, 0.8361], ["C", "2i", 0.3255, 0.3527, 0.9253], ["C", "2i", 0.416, 0.2285, 0.7469], ["C", "2i", 0.4262, 0.5186, 0.3511], ["C", "2i", 0.421, 0.4482, 0.8367], ["C", "2i", 0.4685, 0.3861, 0.7471], ["H", "2i", 0.0361, 0.0879, 0.5882], ["H", "2i", 0.1785, 0.1273, 0.3047], ["H", "2i", 0.1968, 0.1211, 0.995], ["H", "2i", 0.1976, 0.5924, 0.3863], ["H", "2i", 0.2918, 0.4006, 0.9952], ["H", "2i", 0.3573, 0.5161, 0.5938], ["H", "2i", 0.4503, 0.1793, 0.6775], ["H", "2i", 0.4639, 0.5701, 0.837], ["O", "2i", 0.2664, 0.2953, 0.501], ["O", "2i", 0.3319, 0.3723, 0.3328], ["Cl", "2i", 0.2561, 0.939, 0.835]], "relaxed_in": "r²SCAN+rVV10", "starting_structure": "a measured one from the Crystallography Open Database"}, "values": {"electron_mass_mₑ": 6.0, "electron_masses_by_direction_mₑ": {"along a": 2.2, "at 11° from the normal to the ac plane": 24, "normal to the ab plane": "over 50"}, "electron_density_of_states_mass_mₑ": 6.3, "effective_density_of_conduction_states_at_300_K_per_cm3": 4e+20, "conduction_bottom_at": "zone-boundary point k = (0, 0, 0.5)", "distance_to_the_next_conduction_band_eV": 1.97, "hole_mass_mₑ": 18, "hole_masses_by_direction_mₑ": {"at 10° from a": 9.6, "at 11° from the normal to the ac plane": 22, "at 10° from c": "over 50"}, "hole_density_of_states_mass_mₑ": 13, "effective_density_of_valence_states_at_300_K_per_cm3": 1.2e+21, "valence_top_at": "near k = (0.14, 0.22, −0.27)", "distance_to_the_next_valence_band_eV": 0.0}, "ground_state": {"method": "r²SCAN+rVV10", "program": "dft", "energy_above_hull_meV_per_atom": 241, "magnetic_order": "none"}, "notes_on_the_results": {"notes": ["Electrons, whose edge lies at the zone-boundary point k = (0, 0, 0.5): 2.20 mₑ along a, 23.8 at 11° from the normal to the ac plane and 4400 normal to the ab plane, with a harmonic mean of 6.04. Their density-of-states mass, with all bands and valleys, is 6.28 mₑ. At the edge's own wavevector, the next band lies 1.99 eV higher. Among the states within 0.1 eV of the edge, that vertical distance falls to about 1.97 eV.", "Holes, whose edge lies at a point near k = (0.14, 0.22, −0.27): 9.59 mₑ at 10° from a, 21.8 at 11° from the normal to the ac plane and 55 at 10° from c, with a harmonic mean of 17.8. Their density-of-states mass, with all bands and valleys, is 13.3 mₑ. At the edge's own wavevector, the next band lies 0.07 eV lower. Among the states within 0.1 eV of the edge, that vertical distance falls to zero.", "HSE06 puts the conduction bottom at Γ, so the electrons' masses may differ from these.", "HSE06 puts the valence top at Γ, so the holes' masses may differ from these.", "The remaining notes are on the crystal's structure and ground state.", "Its volume ends 6% smaller than in the measured structure from which it began. The calculation leaves out thermal and zero-point expansion."], "on_the_method": {"known_error": "We have no test on crystals of molecules or on bands as narrow as its electrons' and holes', whose masses depend strongly on the functional, and whose real carriers often hop as small polarons."}}, "run_times": {"this_property": ["r²SCAN+rVV10 single point with band energies, 6 runs (42 atoms, 24 k-points): from 7 s (bands at 2 k-points) to 33 s (bands at 320 k-points) on 16 vCPUs (AMD EPYC), summing to 2.1 min.", "BoltzTraP2, band interpolation and Boltzmann transport (42 atoms, 6 bands, 464 irreducible k-points): 8 s on 4 vCPUs (AMD EPYC).", "Together these used 35 vCPU-minutes."]}}